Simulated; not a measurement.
{"formula": "Mg4TeSe2S", "space_group": "P-4m2", "property": "effective masses", "method": {"name": "r²SCAN+rVV10 without spin–orbit coupling or phonons, as the bare bands' conductivity masses, averaged over each edge's carriers at 300 K", "program": "The DFT code and BoltzTraP2 26.3.1", "known_error": "In our tests against HSE06 with spin–orbit coupling, r²SCAN's mean masses were 8% off for the electrons of 12 semiconductors and 13% off for the holes of nine, which were mostly too light."}, "notes": ["A carrier's mass is the harmonic mean over directions.", "The distance to the next band is the least at one k-point, among the states within 0.1 eV of the edge.", "Spin–orbit coupling on its heavy atoms can change the masses markedly.", "Values are capped at 50 mₑ. A heavier mass is only rough, and the interpolation's noise can make it far too light.", "The remaining notes are on the crystal's structure and ground state.", "The gap in r²SCAN+rVV10 is typically 20 to 30% too narrow, by our tests."], "caution": "Some of these results are doubtful; see the notes after them.", "structure": {"cell": {"a": 4.259, "c": 11.794}, "sites": [["Mg", "2g", 0, 0.5, 0.1467], ["Mg", "2g", 0, 0.5, 0.6077], ["Te", "1a", 0, 0, 0], ["Se", "2f", 0.5, 0.5, 0.2702], ["S", "1d", 0, 0, 0.5]], "relaxed_in": "r²SCAN+rVV10", "starting_structure": "a calculated one, made by putting other elements into a structure from the Materials Project or the Crystallography Open Database and relaxing it with the learned potential PET-OMat"}, "values": {"electron_mass_mₑ": 0.25, "electron_masses_by_direction_mₑ": {"in the ab plane": 0.25, "along c": 0.24}, "electron_density_of_states_mass_mₑ": 0.24, "effective_density_of_conduction_states_at_300_K_per_cm3": 2.9e+18, "conduction_bottom_at": "Γ", "distance_to_the_next_conduction_band_eV": 0.46, "hole_mass_mₑ": 0.74, "hole_masses_by_direction_mₑ": {"in the ab plane": 0.49, "along c": "over 50"}, "hole_density_of_states_mass_mₑ": 3.9, "effective_density_of_valence_states_at_300_K_per_cm3": 1.9e+20, "valence_top_at": "X", "distance_to_the_next_valence_band_eV": 0.76}, "ground_state": {"method": "r²SCAN+rVV10", "program": "dft", "energy_above_hull_meV_per_atom": 48, "magnetic_order": "none"}, "notes_on_the_results": {"notes": ["Holes, whose edge lies at X: 0.49 mₑ in the ab plane and 5500 along c, with a harmonic mean of 0.74. Their density-of-states mass, with all bands and valleys, is 3.92 mₑ. At the edge's own wavevector, the next band lies 1.02 eV lower. Among the states within 0.1 eV of the edge, that vertical distance falls to about 0.76 eV.", "With spin–orbit coupling the valence top is at Γ, so the holes' masses may differ from these."]}, "run_times": {"this_property": ["r²SCAN+rVV10 single point with band energies (8 atoms, 50 k-points, bands at 40 k-points): 14 s on 4 vCPUs (AMD EPYC).", "r²SCAN+rVV10 single point with band energies, 5 runs (8 atoms, 50 k-points): from 12 s (bands at 155 k-points) to 20 s (bands at 320 k-points) on 16 vCPUs, summing to 74 s.", "BoltzTraP2, band interpolation and Boltzmann transport (8 atoms, 4 bands, 654 irreducible k-points): 15 s on 4 vCPUs (AMD EPYC).", "Together these used 22 vCPU-minutes."]}}